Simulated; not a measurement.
{"formula": "Na3Ga(PO4)2", "space_group": "P-1", "property": "electric field gradients and quadrupole couplings", "method": {"name": "r²SCAN", "program": "dft", "known_error": "In our tests on 74 crystals, 83 quadrupole couplings of various elements lay typically 10% from the measured ones, and within 25% four times in five, though small ones can be far off."}, "notes": ["The gradients are for atoms at rest. Vzz is the tensor's principal value of largest size. A coupling is the size of eQVzz/h, for the isotope's tabulated quadrupole moment Q (Stone, IAEA, INDC(NDS)-0833, 2021). A site's number counts its element's sites in the structure's order.", "The remaining notes are on the crystal's structure and ground state.", "The gap in r²SCAN is typically 20 to 30% too narrow, by our tests."], "caution": "Some of these results are doubtful; see the notes after them.", "values": {"sites": {"Na1": {"Vzz_1e21_V_per_m2": 0.98, "asymmetry": 0.42, "isotope": "23Na", "quadrupole_coupling_size_MHz": 2.47, "highest_NQR_line_MHz": 1.27}, "Na2": {"Vzz_1e21_V_per_m2": 1.18, "asymmetry": 0.71, "isotope": "23Na", "quadrupole_coupling_size_MHz": 2.98, "highest_NQR_line_MHz": 1.61}, "Na3": {"Vzz_1e21_V_per_m2": 1.3, "asymmetry": 0.74, "isotope": "23Na", "quadrupole_coupling_size_MHz": 3.26, "highest_NQR_line_MHz": 1.77}, "Na4": {"Vzz_1e21_V_per_m2": 0.59, "asymmetry": 0.36, "isotope": "23Na", "quadrupole_coupling_size_MHz": 1.5, "highest_NQR_line_MHz": 0.763}, "Na5": {"Vzz_1e21_V_per_m2": 1.39, "asymmetry": 0.89, "isotope": "23Na", "quadrupole_coupling_size_MHz": 3.49, "highest_NQR_line_MHz": 1.96}, "Na6": {"Vzz_1e21_V_per_m2": -0.91, "asymmetry": 0.71, "isotope": "23Na", "quadrupole_coupling_size_MHz": 2.28, "highest_NQR_line_MHz": 1.23}, "Ga1": {"Vzz_1e21_V_per_m2": 3.03, "asymmetry": 0.58, "Vzz_axis": "at 30° to its shortest bond (to O)", "isotope": "69Ga", "quadrupole_coupling_size_MHz": 12.5, "highest_NQR_line_MHz": 6.62}, "Ga2": {"Vzz_1e21_V_per_m2": 2.21, "asymmetry": 0.53, "Vzz_axis": "at 25° to its shortest bond (to O)", "isotope": "69Ga", "quadrupole_coupling_size_MHz": 9.14, "highest_NQR_line_MHz": 4.78}, "P1": {"Vzz_1e21_V_per_m2": -3.09, "asymmetry": 0.79}, "P2": {"Vzz_1e21_V_per_m2": -3.16, "asymmetry": 0.98}, "P3": {"Vzz_1e21_V_per_m2": -2.43, "asymmetry": 0.39}, "P4": {"Vzz_1e21_V_per_m2": -2.23, "asymmetry": 0.4}, "O1": {"Vzz_1e21_V_per_m2": 9.69, "asymmetry": 0.71, "isotope": "17O", "quadrupole_coupling_size_MHz": 6.0, "highest_NQR_line_MHz": 1.66}, "O2": {"Vzz_1e21_V_per_m2": 8.1, "asymmetry": 0.12, "isotope": "17O", "quadrupole_coupling_size_MHz": 5.02, "highest_NQR_line_MHz": 1.5}, "O3": {"Vzz_1e21_V_per_m2": 8.15, "asymmetry": 0.11, "isotope": "17O", "quadrupole_coupling_size_MHz": 5.05, "highest_NQR_line_MHz": 1.51}, "O4": {"Vzz_1e21_V_per_m2": 7.99, "asymmetry": 0.13, "isotope": "17O", "quadrupole_coupling_size_MHz": 4.95, "highest_NQR_line_MHz": 1.48}, "O5": {"Vzz_1e21_V_per_m2": 7.63, "asymmetry": 0.08, "isotope": "17O", "quadrupole_coupling_size_MHz": 4.72, "highest_NQR_line_MHz": 1.41}, "O6": {"Vzz_1e21_V_per_m2": 10.5, "asymmetry": 0.36, "isotope": "17O", "quadrupole_coupling_size_MHz": 6.48, "highest_NQR_line_MHz": 1.9}, "O7": {"Vzz_1e21_V_per_m2": 7.83, "asymmetry": 0.12, "isotope": "17O", "quadrupole_coupling_size_MHz": 4.85, "highest_NQR_line_MHz": 1.45}, "O8": {"Vzz_1e21_V_per_m2": 10.6, "asymmetry": 0.35, "isotope": "17O", "quadrupole_coupling_size_MHz": 6.53, "highest_NQR_line_MHz": 1.92}, "O9": {"Vzz_1e21_V_per_m2": 9.22, "asymmetry": 0.55, "isotope": "17O", "quadrupole_coupling_size_MHz": 5.71, "highest_NQR_line_MHz": 1.63}, "O10": {"Vzz_1e21_V_per_m2": 9.61, "asymmetry": 0.29, "isotope": "17O", "quadrupole_coupling_size_MHz": 5.95, "highest_NQR_line_MHz": 1.76}, "O11": {"Vzz_1e21_V_per_m2": 9.97, "asymmetry": 0.68, "isotope": "17O", "quadrupole_coupling_size_MHz": 6.17, "highest_NQR_line_MHz": 1.72}, "O12": {"Vzz_1e21_V_per_m2": 9.97, "asymmetry": 0.55, "isotope": "17O", "quadrupole_coupling_size_MHz": 6.17, "highest_NQR_line_MHz": 1.76}, "O13": {"Vzz_1e21_V_per_m2": 9.96, "asymmetry": 0.61, "isotope": "17O", "quadrupole_coupling_size_MHz": 6.17, "highest_NQR_line_MHz": 1.74}, "O14": {"Vzz_1e21_V_per_m2": 10.4, "asymmetry": 0.62, "isotope": "17O", "quadrupole_coupling_size_MHz": 6.44, "highest_NQR_line_MHz": 1.81}, "O15": {"Vzz_1e21_V_per_m2": 10.1, "asymmetry": 0.67, "isotope": "17O", "quadrupole_coupling_size_MHz": 6.24, "highest_NQR_line_MHz": 1.74}, "O16": {"Vzz_1e21_V_per_m2": 8.21, "asymmetry": 0.13, "isotope": "17O", "quadrupole_coupling_size_MHz": 5.08, "highest_NQR_line_MHz": 1.52}}}, "structure": {"cell": {"a": 8.79, "b": 8.865, "c": 9.233, "alpha": 89.29, "beta": 70.77, "gamma": 87.86}, "sites": [["Na", "2i", 0.0575, 0.076, 0.3219], ["Na", "2i", 0.073, 0.6624, 0.3872], ["Na", "2i", 0.1016, 0.2035, 0.9117], ["Na", "2i", 0.3078, 0.4103, 0.5709], ["Na", "2i", 0.3397, 0.7482, 0.6148], ["Na", "2i", 0.3517, 0.2622, 0.1852], ["Ga", "2i", 0.2518, 0.5797, 0.0125], ["Ga", "2i", 0.4759, 0.0785, 0.7472], ["P", "2i", 0.0315, 0.6007, 0.7897], ["P", "2i", 0.2798, 0.0975, 0.5139], ["P", "2i", 0.2863, 0.9101, 0.0496], ["P", "2i", 0.4668, 0.5755, 0.2353], ["O", "2i", 0.0353, 0.5578, 0.1442], ["O", "2i", 0.0996, 0.2772, 0.1542], ["O", "2i", 0.102, 0.5847, 0.6154], ["O", "2i", 0.1124, 0.8834, 0.1428], ["O", "2i", 0.1793, 0.2197, 0.4656], ["O", "2i", 0.1747, 0.6356, 0.8464], ["O", "2i", 0.2032, 0.9451, 0.5371], ["O", "2i", 0.2971, 0.0201, 0.9142], ["O", "2i", 0.3103, 0.157, 0.6599], ["O", "2i", 0.3176, 0.5305, 0.1943], ["O", "2i", 0.374, 0.7582, 0.9815], ["O", "2i", 0.3704, 0.986, 0.1512], ["O", "2i", 0.3806, 0.4123, 0.9093], ["O", "2i", 0.4272, 0.7338, 0.3113], ["O", "2i", 0.4521, 0.0864, 0.3862], ["O", "2i", 0.4965, 0.4605, 0.3464]], "relaxed_in": "r²SCAN", "starting_structure": "a measured one from the Crystallography Open Database"}, "ground_state": {"method": "r²SCAN", "program": "dft", "energy_above_hull_meV_per_atom": 0, "magnetic_order": "none"}, "notes_on_the_results": {"notes": ["By Löwdin's projections, Ga1's p orbital along the axis of Vzz holds 0.39 electrons, and the two across it 0.42 each on average; Ga2's p orbital along the axis of Vzz holds 0.39 electrons, and the two across it 0.43 each on average. These counts move charge from anions to cations, so they compare only between sites with like neighbours, and to about 0.03 electron. In our tests an imbalance of under 0.2 electron followed the gradient poorly.", "Where the asymmetry is near 1, Vzz's sign and axis say little."]}, "run_times": {"this_property": ["r²SCAN single point with electric field gradients (56 atoms, 72 k-points): 31 s on 16 vCPUs (AMD EPYC).", "r²SCAN single point (56 atoms, 72 k-points): 56 s on 16 vCPUs (AMD EPYC).", "Together these used 23 vCPU-minutes."]}}